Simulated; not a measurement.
{"formula": "Li6O(PO4)Cl", "space_group": "F-43m", "property": "band gap", "method": {"name": "HSE06, without phonons or spin–orbit coupling, but for the values that name the coupling", "program": "dft"}, "values": {"band_gap_eV": 7.29, "gap_type": "direct", "valence_top_at": "Γ", "conduction_bottom_at": "Γ", "least_direct_gap_eV": 7.29, "band_gap_with_spin_orbit_eV": 7.28}, "structure": {"cell": {"a": 8.207}, "sites": [["Li", "24f", 0.2334, 0, 0], ["P", "4c", 0.25, 0.25, 0.25], ["O", "4a", 0, 0, 0], ["O", "16e", 0.3586, 0.3586, 0.3586], ["Cl", "4d", 0.75, 0.75, 0.75]], "relaxed_in": "r²SCAN", "starting_structure": "a calculated one from the Materials Project"}, "ground_state": {"method": "r²SCAN", "program": "dft", "energy_above_hull_meV_per_atom": 5, "band_gap_eV": 6.31, "magnetic_order": "none"}, "notes_on_the_results": {"notes": ["The gap with spin–orbit coupling is HSE06's, less the 0.01 eV that the coupling takes from the gap in r²SCAN on this structure."], "on_the_method": {"known_error": "In our tests on 19 crystals other than halides to which it gave over 6 eV, HSE06 missed the measured gap, mostly an edge of absorption, by 0.65 eV on average, and was usually too narrow."}}, "run_times": {"this_property": ["HSE06 single point (13 atoms, 4×4×4 k-mesh): 9 s on 16 vCPUs (AMD EPYC).", "r²SCAN+SOC single point with band energies (13 atoms, 4×4×4 k-mesh, with a search for the band edges over many further k-points): 9 s on 16 vCPUs (AMD EPYC).", "Together these used 4.8 vCPU-minutes.", "Of these, the runs added for a study of the band edges with spin–orbit coupling (methods run: r²SCAN+SOC) used 2.4 vCPU-minutes.", "A calculation may also rest on runs that weren't added for it."]}}